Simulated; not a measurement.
{"property": "migration barrier of a dopant or an impurity", "host": "ZnTe", "host_structure": "zinc-blende", "guest": "Ag", "defect": "interstitial Ag", "charge": 1, "unpaired_electrons": 0, "choice_of_charge": "A rough first look in r²SCAN tried the charges +2, +1 and 0, and set aside +2, for which it had no lowest form that held its carriers. This one was taken as the lowest of the rest over part of the gap. It needn't be the stable one at a given Fermi level.", "definition": "The highest point of the lowest path that was found on which the guest can travel without end in at least one direction, counted from the defect's lowest form (a form is a relaxed local minimum), at a fixed charge and spin. As for diffusion in equilibrium, the path needn't pass through that form, though a guest that starts there has to get out of it first. The guest may take a host atom's site while that atom stays beside it (within 3.3 Å for the lowest form, unless the path has a lower one, and about 4.7 Å on the way, or 0.3 Å more in the larger cell). It leaves out the energy to form the defect, and any trapping at others.", "method": "Plane-wave PAW DFT in our DFT code, on the host's r²SCAN lattice, with the supercell fixed and all atoms free. Forms were relaxed from many starts and joined by climbing-image elastic bands, in r²SCAN at 420 eV, in 64 sites with 2×2×2 k-points. The search then went on from its low forms and hops in 128 sites with one mean-value k-point. In all it took 46 relaxations and 11 bands in r²SCAN. r²SCAN's barrier is from single points on the deciding structures, at 520 eV with 2×2×2 k-points. HSE06's adds to each of those the change from r²SCAN to HSE06 in the 64-site cell, where both relaxed the forms and the bands. HSE06 had no search of its own. The barrier has no spin polarisation. Single points at 420 eV, with the searches' k-points, then tested the lowest form and the highest saddle against r²SCAN's triplet and, if that lay under 2.5 eV above, against a start with opposite spins. Warnings about magnetism can come from those. A charged cell has a uniform background, and no correction, which would nearly cancel in a barrier. There is no zero-point, thermal, spin–orbit or added dispersion term.", "known_errors": "Against measured barriers of interstitials, r²SCAN missed 13 in covalent semiconductors, mostly silicon, by 0.11 eV on average (at worst 0.75 too low); 5 of H, Li and He in TiO₂, SnO₂ and In₂O₃ by 0.42 eV on average (at worst 1.15 too low); and 10 loosely measured ones, most in nitrides, by 0.43 eV on average (at worst 1.15 too low). HSE06 did about as well. None was of a halogen or in HfO₂, ZrO₂ or Al₂O₃, and a measured barrier can include trapping or be along a harder direction. The search can miss a lower form or path. A second one, with other random starts and twice the effort, moved 3 of 97 barriers by over 0.1 eV. VASP, on the same structures, came within 0.02 eV of 18 r²SCAN barriers of closed-shell defects in hosts with a gap, on average, and 0.11 at worst.", "migration_barrier_eV": {"r2SCAN": 0.25, "HSE06": 0.26}, "r2SCAN_barrier_is_for_travel": "in all three dimensions", "directions": {"about": "These are r²SCAN's as relaxed, and those by extent count from form A. Directions and planes are in the conventional cell, and stand for their equivalents, which together may span more dimensions than one path does. All but the lowest had a lighter search, and so are upper bounds.", "r2SCAN_barriers_by_extent_of_travel_eV": {"in all three dimensions": 0.24}}, "path": {"about": "Structures and energies here are r²SCAN's as relaxed, before the final single points, and energies count from form A. A letter stands for all of a form's copies by symmetry, and a hop may be taken either way. Up to five of the lowest forms are listed, with those on the path. Other atoms than those named may lie well off their sites.", "forms": {"A": {"r2SCAN_energy_eV": 0.0, "is": "Ag between the sites. Nearest to the guest are 4 Zn at 2.75 to 2.76 Å and 6 Te at 3.08 to 3.11 Å."}, "B": {"r2SCAN_energy_eV": 0.2, "is": "Ag between the sites. Nearest to the guest are 4 Te at 2.78 to 2.80 Å and 6 Zn at 3.04 to 3.15 Å."}}, "hops": [{"hop": 1, "between": ["A", "B"], "largest_moves": "Ag by 2.7 Å", "r2SCAN_energies_along_it_eV": [0.0, 0.05, 0.14, 0.23, 0.24, 0.21, 0.21], "is_the_highest": true}], "a_sequence_of_hops_that_repeats": [1, 1], "at_the_highest_saddle": "Nearest to the guest are 3 Te at 2.71 Å, 3 Zn at 2.75 to 2.77 Å and 1 Te at 3.33 Å."}, "r2SCAN_as_relaxed_by_sites_in_the_supercell_eV": {"64": 0.25, "128": 0.24, "64, for the larger cell's form and saddle": 0.25}, "structures": {"about": "The cells are the host's r²SCAN ones. The atoms are those within 4.5 Å of the guest, in Å from it, as r²SCAN relaxed them. The saddle needn't lie beside the lowest form.", "space_group": "F-43m (216)", "conventional_cell_ang": [[6.114, 0.0, 0.0], [0.0, 6.114, 0.0], [0.0, 0.0, 6.114]], "supercell_ang": [[0.0, 12.227, 12.227], [12.227, 0.0, 12.227], [12.227, 12.227, 0.0]], "lowest_form": ["Ag 0.00 0.00 0.00", "Zn 1.59 1.59 -1.59", "Zn -1.60 -1.60 -1.58", "Zn -1.60 1.58 1.60", "Zn 1.58 -1.60 1.60", "Te 3.08 -0.01 0.01", "Te -0.01 3.09 0.00", "Te -0.01 0.00 -3.09", "Te -0.01 -3.10 0.01", "Te -0.01 -0.01 3.10", "Te -3.11 -0.01 0.01"], "highest_saddle": ["Ag 0.00 0.00 0.00", "Te -1.17 -2.13 1.19", "Te -1.17 1.19 -2.13", "Te 2.14 1.18 1.18", "Zn -2.67 -0.47 -0.47", "Zn 0.48 -0.47 2.69", "Zn 0.48 2.69 -0.47", "Te 1.93 -1.92 -1.92", "Zn 0.43 -3.55 -0.42", "Zn 0.43 -0.42 -3.55", "Zn 3.56 -0.42 -0.42", "Te -4.13 1.08 1.08", "Te -1.08 1.08 4.14", "Te -1.08 4.14 1.08"]}, "warnings_in_any_run_including_those_set_aside": {"cutoff_below_recommended": "The cutoff of 420 eV is below the recommended 500 eV.", "lost_moment": "An atom or the cell lost its initial magnetic moment.", "neb_end_point": "The last end point is roughly 0.009 eV above its minimum, with a residual force of 0.0444 eV/Å, so the barrier from this end point is underestimated."}, "run_times": ["a first look at one charge, with several r²SCAN relaxations side by side, in our DFT code (65 atoms): 1,173 s on 16 vCPUs (AMD EPYC).", "a stretch of the search, which is many r²SCAN relaxations and elastic bands, in our DFT code, 2 runs (65 to 129 atoms): 1,192 to 5,631 s each on 16 vCPUs (AMD EPYC).", "r²SCAN single point, in our DFT code, 2 runs (65 atoms): 86 to 92 s each on 16 vCPUs (AMD EPYC).", "r²SCAN single point, at the higher cutoff and on the finer mesh, in our DFT code, 3 runs (129 atoms): 230 to 282 s each on 16 vCPUs (AMD EPYC).", "relaxations in r²SCAN and then in HSE06, in our DFT code, 2 runs (65 atoms): 413 to 438 s each on 16 vCPUs (AMD EPYC).", "elastic bands in r²SCAN and then in HSE06, with their ends' relaxations, in our DFT code (65 atoms): 883 s on 32 vCPUs (AMD EPYC).", "HSE06 single point, in our DFT code (65 atoms): 351 s on 16 vCPUs (AMD EPYC).", "r²SCAN single points that test a closed shell against spin-polarised states, in our DFT code (129 atoms): 486 s on 16 vCPUs (AMD EPYC).", "r²SCAN and HSE06 single points that test a closed shell against spin-polarised states, in our DFT code, 2 runs (65 atoms): 2,053 to 2,204 s each on 16 vCPUs (AMD EPYC)."]}